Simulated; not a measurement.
{"formula": "Sm3CuSnS7", "space_group": "P6_3", "property": "relaxed structure and formation energy", "method": {"name": "r²SCAN", "program": "our DFT code", "known_error": "On compounds of trivalent lanthanides with 4f in the core in our tests, it missed measured volumes by 1.5% and five formation enthalpies by 0.1 eV per atom on average. Its competing phases and elements may have used any of our builds. Put on one zero, their energies agreed within 0.13 meV per atom in nine of ten, but about one magnetic run in fifty ended in another state."}, "notes": ["A learned potential took the relaxation's first steps, and DFT finished it. No distortion of lower symmetry was looked for, except any that an order of spins or orbitals brings, so the crystal may be unstable against one.", "The values with spin–orbit coupling rest on a further run, with no atom moved. All the others leave it out.", "The hull is built from a list of measured and predicted phases of these elements, in the same method. Most of those were relaxed by a learned potential and then loosely by DFT, which in a few left the potential's cell as it was.", "A label such as S1 counts that element's sites, in the structure's order.", "Our list of phases has no other structure of this formula, so none was compared.", "Sm is calculated as trivalent, with its 4f electrons held in the core, so their moment and levels are left out. Its PAW file is pslibrary's, regenerated with an added f projector that was set by agreement with VASP.", "Holding 4f in the core leaves false steps in formation energy from one lanthanide to the next. The energy above the hull mostly cancels these steps. A frozen 4f shell overstates the lanthanides' contraction. In our r²SCAN tests against measured cells, insulators' volumes were typically 2% too large with Pr or Nd and 1 to 2% too small with Dy to Tm, against 0.5% too large with Y, La or Lu. Sm's empty 4f level may really lie below the conduction band, and narrow the gap.", "r²SCAN puts Cu's and Ag's filled d levels too high, so such a compound's gap is typically 0.6 to 1.1 eV too narrow, and can close.", "Its values with spin–orbit coupling are our DFT code's without it, plus the changes that VASP finds in r²SCAN, since our DFT code can't add it with our PAW files that hold 4f electrons in the core."], "values": {"formation_energy_eV_per_atom": -1.691, "energy_above_hull_meV_per_atom": 0, "band_gap_eV": 1.95, "gap_is_direct": true, "least_direct_gap_eV": 1.95, "density_g_per_cm3": 5.34, "volume_Å3_per_atom": 22.22, "magnetic_order_without_4f_moments": "none", "formation_energy_with_spin_orbit_eV_per_atom": -1.685, "band_gap_with_spin_orbit_eV": 1.93, "least_direct_gap_with_spin_orbit_eV": 1.93, "dimensions_of_bonding": 3, "is_polar": true, "nearest_neighbours_Å": {"Cu–S": 2.23, "Sn–S": 2.38, "Sm–S": 2.77}, "neighbours": {"Sm": "8 S (7 at 2.77 to 3.16 and 1 at 3.68 Å) and 1 Cu at 3.17 Å [1 more S at 3.98 Å]", "Cu": "3 S at 2.23 Å, 2 Cu at 3.13 Å and 3 Sm at 3.17 Å [CuS₃ trigonal plane]", "Sn": "4 S (1 at 2.38 and 3 at 2.40 Å) [SnS₄ tetrahedron, angles 101 to 117°]", "S1": "1 Sn at 2.38 Å and 3 Sm at 2.91 Å", "S2": "1 Sn at 2.40 Å and 3 Sm (1 at 2.90, 1 at 2.95 and 1 at 3.16 Å)", "S3": "1 Cu at 2.23 Å and 4 Sm (3 at 2.77 to 2.85 and 1 at 3.68 Å)"}, "shortest_distances_of_other_pairs_Å": {"Sm–Sn": 3.79}, "lowest_mixture_of_other_formulas": [{"formula": "Sm2S3", "space_group": "Pnma", "share_of_atoms": 0.417, "formation_energy_eV_per_atom": -2.403, "structure_is_from": "the Materials Project"}, {"formula": "Sm2SnS5", "space_group": "Pbam", "share_of_atoms": 0.333, "formation_energy_eV_per_atom": -1.694, "structure_is_from": "the Materials Project"}, {"formula": "Cu3SnS4", "space_group": "I-42m", "share_of_atoms": 0.222, "formation_energy_eV_per_atom": -0.435, "structure_is_from": "Alexandria"}, {"formula": "SnS", "space_group": "Pnma", "share_of_atoms": 0.028, "formation_energy_eV_per_atom": -0.488, "structure_is_from": "the Materials Project"}], "energy_above_that_mixture_meV_per_atom": -15}, "measured": ["Measured: density 5.49 g/cm³ (hexagonal, calculated from X-ray cell)."], "structure": {"cell": {"a": 9.921, "c": 6.256}, "sites": [["Sm", "6c", 0.1484, 0.3596, 0], ["Cu", "2a", 0, 0, 0.0981], ["Sn", "2b", "1/3", "2/3", 0.4317], ["S", "2b", "1/3", "2/3", 0.8114], ["S", "6c", 0.0851, 0.5645, 0.2585], ["S", "6c", 0.1103, 0.2574, 0.5715]], "relaxed_in": "r²SCAN", "before_relaxation": {"source": "a calculated one from the Materials Project", "space_group": "P6_3", "cell": {"a": 10.016, "c": 6.162}, "sites": [["Sm", "6c", 0.1416, 0.358, 0], ["Cu", "2a", 0, 0, 0.071], ["Sn", "2b", "1/3", "2/3", 0.4304], ["S", "2b", "1/3", "2/3", 0.8176], ["S", "6c", 0.0856, 0.5689, 0.2543], ["S", "6c", 0.1055, 0.2574, 0.5554]]}}, "notes_on_the_results": {"notes": ["Through its 8 S, Sm shares faces with 2 Sm, edges with 4 Sm, 1 Cu and 1 Sn, and corners with 6 Sm, 2 Cu and 2 Sn. Through its 3 S, Cu shares edges with 3 Sm, and corners with 6 Sm. Through its 4 S, Sn shares edges with 3 Sm, and corners with 6 Sm.", "The formation energy is relative to rhombohedral Sm, fcc Cu, grey Sn and orthorhombic S₈.", "No moments survive from a start with parallel spins.", "The band gap is direct, at a point near k = (0, 0, 0.35). Here k is in the reciprocal axes of the conventional cell.", "In VASP's r²SCAN, the gap with spin–orbit coupling is 1.93 eV, against 1.95 eV without it."]}, "run_times": {"relaxation_and_ground_state": ["The learned potential PET-OMat, first guess at the structure, which DFT may not use (24 atoms): 10 s on 4 vCPUs (Intel Xeon).", "Our DFT code, r²SCAN single point (24 atoms, 36 k-points, spin-polarised): 50 s on 4 vCPUs (AMD EPYC).", "Our DFT code, r²SCAN single point (24 atoms, 96 k-points): 16 s on 16 vCPUs (AMD EPYC).", "Our DFT code, r²SCAN relaxation (24 atoms, 36 k-points, 6 steps): 19 s on 16 vCPUs (AMD EPYC).", "Our DFT code, r²SCAN single point with band energies, 2 runs (24 atoms, 36 k-points): 17 s (bands at 13 k-points) and 31 s (bands at 53 k-points) on 16 vCPUs (AMD EPYC).", "Our DFT code, r²SCAN single point with band energies (24 atoms, 36 k-points, bands at 6 k-points): 29 s on 4 vCPUs (AMD EPYC)."]}}